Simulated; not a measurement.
{"property": "XPS core-level shifts at a defect", "host": "hafnon, HfSiO₄", "formula": "HfSiO4", "space_group": "I4_1/amd", "defect": "B on a site of Si next to P on a site of Si", "symbol": "B_Si–P_Si(0)", "charge": 0, "series": ["Core-level shifts of P in hafnon, HfSiO₄", "Core-level shifts of B in hafnon, HfSiO₄", "Core-level shifts of the host's atoms around a guest on a site of Si next to P on a site of Si in hafnon, HfSiO₄"], "method": "Every value is calculated by DFT, and not measured, in the plane-wave PAW program VASP 6.6.1. The cell has 180 sites, on a lattice from r²SCAN in our DFT code, with one mean-value k-point, a cutoff of 410 eV and the PAW files B_GW, Hf_sv_GW, O, P_GW and Si_GW. The start is the lowest state of this charge in an earlier search of many sites, shapes and spins, in r²SCAN and HSE06. Its relaxation is in the meta-GGA r²SCAN, as a closed shell. That state's bonds, charges and core levels are used to choose at most three atoms, within 5.5 Å of the defect. On that structure, r²SCAN, the screened hybrid HSE06 and the GGA PBEsol give each one's binding energy as the difference of two total energies (ΔSCF), without and with a whole core hole. Its electron leaves the cell, the valence electrons relax, and the atoms and the other core electrons are held. The hole has no spin, and there is no spin–orbit coupling. Such an energy holds a constant of the PAW file, so only its shift is given, from a reference in the same supercell. Our own code aligns each cell with the perfect one by its far atoms' core levels, and takes out the potential of a charged defect's images, as Kumagai and Oba's point charges (Phys. Rev. B 89, 195205) in the crystal's calculated static permittivity. Bader charges are from critic2, with the smooth valence density summed in the whole density's basins, so they can differ from all-electron ones. The warm-ups start from neutral atoms' density, which in a charged cell draws a harmless warning from VASP's mixer (BRMIX).", "definitions": "A positive shift is to a higher binding energy. It's that between two peaks of one sample, with one Fermi level, in the limit of few defects. A defect that moves the Fermi level also moves all the peaks together, which isn't counted. A charged defect's own potential is counted, with no screening by free carriers or by a nearby defect of the other sign. The initial-state part is from the Kohn–Sham core level in the ground state, and the screening part is the rest, which is negative where the electrons screen the hole better than at the reference. The final state is the one that an SCF with a closed shell reached, and there are no satellites, widths or intensities. Few atoms lie beside a dilute defect, so a shift doesn't show that its peak could be seen. A small v is a vacancy.", "lab_check": "This method missed its lab check, whose mark was a mean miss of 25%. On 36 shifts of a host's atom with one or two known bonds changed, r²SCAN's mean miss was 0.63 eV, or 56% of the measured shifts' mean size (59% in HSE06 and 52% in PBEsol). Of the 34 that were measured at 0.3 eV or more, it gave 33 the right sign and 1 almost no shift, but it gave the smaller shift of Si–H in silicon the wrong sign. All are lines of O, C, Si, Ge or As, so no metal's line was checked, and none was measured at a lone defect in a bulk crystal. They are of the same bond at a surface, at an interface or in a film, where its strain, screening and charge differ. Our shift was too large in 13 of the 14 where our defect was charged (mostly O–H), and too small in 15 of the 22 where it was neutral. On 6 shifts between two forms of a guest, mostly in heavily doped or implanted samples, r²SCAN's mean miss was 2.55 eV (89%), with every sign right. Most of that miss is from two shifts in SiO₂ between forms of opposite charge, which it made about 2.5 times too large.", "known_error": "In our tests in r²SCAN, a cell about twice as large moved 35 shifts at 16 charged defects by a mean 0.02 eV (1.5% of their mean size) and at most 0.08, and 12 shifts at 6 neutral ones by a mean 0.04 eV (6%) and at most 0.15, at a deep defect in silicon. A cutoff of 600 eV with harder PAW files for the light elements moved 20 shifts by a mean 0.01 eV (0.7%). Like atoms' core levels in the perfect cells differ by up to 0.04 eV, and mostly by under 0.01, so a shift of under 0.1 eV means little. Searching 61 defects again, with three times the random moves, found a lower state at 7 of their 183 stable charges (4%).", "notes": ["In our tests on a few gas molecules, the frozen core of this PAW file for P made P 2p shifts about 8% larger than all-electron ΔSCF's in PySCF.", "In our test on one pair of gas molecules, the frozen core of this PAW file for B made the B 1s shift 7% larger than all-electron ΔSCF's in PySCF."], "lines": [{"line": "P 2p", "atom": "P1", "which": "the defect's own P", "neighbours_in_r²SCAN": "4 O at 1.54 Å", "Bader_charge_in_r²SCAN_e": 3.75, "against": "the line of P_Si(+1) in the same crystal", "shift_eV": {"r²SCAN": -0.27, "HSE06": -0.27, "PBEsol": -0.27}, "agreement_between_methods": "The three methods agree on the sign. They span 0.00 eV, or 0% of their mean size.", "parts_in_r²SCAN_eV": {"initial_state": -0.27, "screening": 0.0}, "alignment_and_images_included_in_r²SCAN_eV": -0.33, "reference_sites_in_r²SCAN": [{"neighbours": "4 O at 1.54 Å", "Bader_charge_e": 3.75}]}, {"line": "B 1s", "atom": "B2", "which": "the defect's own B", "neighbours_in_r²SCAN": "4 O at 1.50 to 1.51 Å", "Bader_charge_in_r²SCAN_e": 2.38, "against": "the line of B_Si(-1) in the same crystal", "shift_eV": {"r²SCAN": 0.29, "HSE06": 0.29, "PBEsol": 0.28}, "agreement_between_methods": "The three methods agree on the sign. They span 0.01 eV, or 3% of their mean size.", "parts_in_r²SCAN_eV": {"initial_state": 0.29, "screening": 0.0}, "alignment_and_images_included_in_r²SCAN_eV": 0.27, "reference_sites_in_r²SCAN": [{"neighbours": "4 O at 1.51 Å", "Bader_charge_e": 2.38}]}, {"line": "O 1s", "atom": "O9", "which": "the O whose bonds the defect changes most, or one of several such, which is on or near a site of its own, 1.5 Å from the nearest part of the defect", "neighbours_in_r²SCAN": "1 P at 1.54 Å and 2 Hf at 2.22 to 2.32 Å", "Bader_charge_in_r²SCAN_e": -1.48, "against": "the line of O in the perfect crystal", "shift_eV": {"r²SCAN": 1.19, "HSE06": 1.2, "PBEsol": 1.12}, "agreement_between_methods": "The three methods agree on the sign. They span 0.08 eV, or 7% of their mean size.", "parts_in_r²SCAN_eV": {"initial_state": 1.02, "screening": 0.17}, "alignment_and_images_included_in_r²SCAN_eV": -0.05, "reference_sites_in_r²SCAN": [{"neighbours": "1 Si at 1.62 Å and 2 Hf at 2.12 to 2.26 Å", "Bader_charge_e": -1.48}]}], "structure_in_r²SCAN": {"shape": "One P lies on a 4-fold site of Si, with 4 O at 1.54 Å. One B lies on a 4-fold site of Si, with 4 O at 1.50 to 1.51 Å. Those two atoms are 3.62 Å apart.", "largest_force_eV_per_Å": 0.02, "triplet_above_the_closed_shell_at_this_structure_and_k_point_eV": 5.84, "nearest_and_most_shifted_atoms": {"columns": "atom, x, y and z (Å from the defect's middle), Bader charge (e), and initial-state shift (eV; B 1s, Hf 4f, O 1s and P 2p) from its own site in the perfect crystal, or for one of the defect's own atoms from its reference", "rows": ["P1 -1.647 0.000 -0.750 +3.75 -0.27", "B2 1.647 0.000 0.750 +2.38 +0.29", "O3 2.785 0.000 1.732 -1.42 -0.58", "O4 1.651 1.143 -0.235 -1.42 -0.55", "O5 1.650 -1.143 -0.235 -1.42 -0.55", "O6 0.486 0.000 1.720 -1.42 -0.52", "O7 -0.479 0.000 -1.750 -1.48 +0.96", "O8 -1.649 -1.180 0.241 -1.48 +1.02", "O9 -1.648 1.180 0.243 -1.48 +1.02", "O10 -2.828 0.000 -1.744 -1.49 +1.01", "Hf11 1.698 0.000 -2.084 +2.73 -0.08", "Hf12 1.657 -0.001 3.600 +2.73 -0.22", "Hf13 -1.549 0.003 2.237 +2.73 +0.18", "Hf14 -1.627 -0.001 -3.778 +2.74 +0.18", "O15 -3.668 -0.004 1.803 -1.49 -0.05", "O16 -1.646 2.055 -3.302 -1.48 +0.08"]}, "references": {"B_Si(-1)": "One B lies on a 4-fold site of Si, with 4 O at 1.51 Å.", "P_Si(+1)": "One P lies on a 4-fold site of Si, with 4 O at 1.54 Å."}, "primitive_cell_Å": ["3.2906 3.2906 2.9854", "-3.2906 -3.2906 2.9854", "3.2906 -3.2906 -2.9854"], "supercell_matrix": [[3, 1, 1], [-1, 0, 2], [-2, -3, -2]], "nearest_image_Å": 13.7}, "run_times": ["r²SCAN relaxation in VASP, with core levels and a triplet's single point, 3 runs (180 atoms): 1,153 to 1,856 s each on 16 vCPUs (AMD EPYC, Intel Xeon).", "r²SCAN relaxation of the perfect cell in VASP, with core levels (180 atoms): 632 s on 16 vCPUs (AMD EPYC).", "r²SCAN single point in VASP, and its Bader charges in critic2, 4 runs (180 atoms): 310 to 880 s each on 16 vCPUs (AMD EPYC, Intel Xeon).", "r²SCAN single points without a core hole and with each, in VASP, from a semilocal warm-up, 4 runs (180 atoms): 571 to 1,181 s each on 16 vCPUs (AMD EPYC, Intel Xeon).", "HSE06 single point without a core hole, in VASP, from a semilocal warm-up, 4 runs (180 atoms): 2,347 to 2,964 s each on 16 vCPUs (AMD EPYC, Intel Xeon).", "HSE06 single point with a core hole, in VASP, from a semilocal warm-up, 6 runs (180 atoms): 2,041 to 3,352 s each on 16 vCPUs (AMD EPYC, Intel Xeon).", "PBEsol single points without a core hole and with each, in VASP, from a semilocal warm-up, 4 runs (180 atoms): 428 to 877 s each on 16 vCPUs (AMD EPYC, Intel Xeon).", "PBEsol single point without a core hole, in VASP, from a semilocal warm-up (180 atoms): 259 s on 16 vCPUs (AMD EPYC)."]}